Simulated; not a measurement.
{"formula": "AgTiTeO6", "space_group": "C2/c", "property": "band gap", "method": {"name": "HSE06, without phonons or spin–orbit coupling, but for the values that name the coupling", "program": "dft", "known_error": "We have no test on such magnets, and in our tests on 44 magnetic insulators of 3d metals HSE06 missed the measured gap by 0.7 eV on average."}, "notes": ["Whether the gap is direct is judged in the zone of the magnetic cell, which is twice as large as the crystal's primitive cell and folds its bands.", "That is with the moments along c, and is only an estimate, since a magnet's band edges may be other states in the two methods.", "The remaining notes are on the crystal's structure and ground state.", "r²SCAN can choose the wrong magnetic order, or give one to a crystal that really has none."], "caution": "The crystal's structure or ground state is in some doubt; see the notes after the results.", "structure": {"cell": {"a": 5.06, "b": 9.23, "c": 9.566, "beta": 92.05}, "sites": [["Ag", "4a", 0, 0, 0], ["Ti", "4e", 0, 0.3036, 0.25], ["Te", "4e", 0, 0.6323, 0.25], ["O", "8f", 0.1462, 0.472, 0.3573], ["O", "8f", 0.193, 0.1524, 0.3649], ["O", "8f", 0.1943, 0.2274, 0.8571]], "relaxed_in": "r²SCAN", "starting_structure": "a calculated one from the Alexandria database"}, "values": {"band_gap_eV": 1.9, "gap_type": "indirect", "least_direct_gap_eV": 2.03, "band_gap_with_spin_orbit_eV": 1.89, "sizes_of_the_largest_moments_within_atomic_spheres_μB": {"Ag": 0.56}}, "ground_state": {"method": "r²SCAN", "program": "dft", "energy_above_hull_meV_per_atom": 28, "band_gap_eV": 0.58, "band_gap_with_spin_orbit_eV": 0.57, "magnetic_order": "antiferromagnetic"}, "notes_on_the_results": {"notes": ["The gap with spin–orbit coupling is HSE06's, less the 0.01 eV that the coupling takes from the gap in r²SCAN on this structure.", "The remaining notes are on the crystal's structure and ground state.", "The crystal's relaxation began in space group P-31c with 18 atoms in the primitive cell, and didn't keep that symmetry.", "Against the structure on which the magnetic orders were first compared, the lowest one's relaxation strains the crystal by up to 3.1% and shifts atoms by up to 0.38 Å."]}, "run_times": {"this_property": ["HSE06 single point with band energies (36 atoms, 16 k-points, bands at 9 k-points, spin-polarised): 1.9 min on 16 vCPUs (AMD EPYC)."]}}